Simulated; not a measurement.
{"formula": "SrLa4Te5", "space_group": "I4/mmm", "property": "orbital make-up of the electronic states", "method": {"name": "r²SCAN+rVV10, with Löwdin's projections of the states", "program": "our DFT code", "known_error": "In our tests on 61 crystals, our DFT code and VASP agreed within 0.05 eV on a centre and 1 point on a share nine times in ten, but another choice of orbitals often changes a share by 10 to 60% of itself, and typically moves a centre by 0.1 eV, or by 0.3 for an early metal's d and 0.7 for a metal's p."}, "notes": ["Our DFT code projects the states on free atoms' orbitals, made orthogonal by Löwdin's method, and our own script averages over energy, so counts and shares are approximate.", "A shell's centre is the mean energy of the middle 80% of its filled states, over all its element's atoms, and its marks are the means around their 10% and 90% points. Its count includes its share of the bonds, so a formally empty shell has one too.", "Energies are from the Fermi level, and states are counted down to −12 eV, or −17 for La 5d, Te 5s and Te 5p. A shell may have gaps between its marks, so its centre is a mean and needn't be a level. Weight in a distant band can pull a mark far out, and the centre too.", "Densities of states are of both spins, and are converged to about 5%, except beside narrow peaks and in dips. Those at the Fermi level are averaged over about 0.1 eV, so beside a steep edge they take in its tail.", "The rest of the states lies in shells that aren't named, such as most elements' outer s, or in no orbital, as between the atoms. Most metals' empty p shells aren't projected on, so their neighbours' counts and shares take in part of that weight.", "The empty d shell of Sr is projected on for the shares, and not for the counts.", "The d shells of Sr and La are wide enough to take in part of the neighbours' states, so their weight in the filled states and at the Fermi level can be too high.", "The f shell of La is empty in the free atom, so its count is mixed in from other states, and its weight in the filled states and at the Fermi level depends much on the projection.", "These states are calculated without spin–orbit coupling, which would split Te 5p."], "structure": {"cell": {"a": 4.585, "c": 32.529}, "sites": [["Sr", "2a", 0, 0, 0], ["La", "4e", 0, 0, 0.2004], ["La", "4e", 0, 0, 0.3984], ["Te", "2b", 0, 0, 0.5], ["Te", "4e", 0, 0, 0.1003], ["Te", "4e", 0, 0, 0.2996]], "relaxed_in": "r²SCAN+rVV10", "starting_structure": "a calculated one from the Alexandria database"}, "values": {"filled_shells": {"La 5d": {"electrons_per_atom": 2.2, "centre_eV": null, "lower_mark_eV": null, "upper_mark_eV": -0.3}, "La 4f": {"electrons_per_atom": 0.2, "centre_eV": -1.99, "lower_mark_eV": -4.1, "upper_mark_eV": -0.1}, "Te 5s": {"electrons_per_atom": 1.6, "centre_eV": -12.22, "lower_mark_eV": -12.5, "upper_mark_eV": -12.0}, "Te 5p": {"electrons_per_atom": 4.6, "centre_eV": -3.93, "lower_mark_eV": -4.9, "upper_mark_eV": -3.2}}, "states_at_the_fermi_level_per_eV_per_atom": 0.61, "mean_states_per_eV_per_atom_in_ranges_from_the_fermi_level": {"−1.5 to 0 eV": 0.27, "−0.3 to 0 eV": 0.49, "0 to 0.3 eV": 0.68, "0 to 1.5 eV": 3.02}, "shares_at_the_fermi_level_percent": {"La 5d": 67, "La 4f": 16, "Te 5p": 6, "Sr 4d": 5, "the rest": 6}, "states_at_the_fermi_level_per_eV_per_atom_of_its_element": {"Sr 4d": 0.28, "La 5d": 1.02, "La 4f": 0.24, "Te 5s": 0.003, "Te 5p": 0.069}}, "ground_state": {"method": "r²SCAN+rVV10", "program": "our DFT code", "energy_above_hull_meV_per_atom": 15, "magnetic_order": "none"}, "notes_on_the_results": {"notes": ["Part of La 5d lies far down, among the s bands, which pull its lower mark down to −8.4 eV, and can pull its centre too, which comes out at −3.03 eV, so neither is given as a value.", "Within 1.5 eV of the Fermi level the density of states, per eV and atom and averaged over about 0.1 eV, is highest (10.27) at +1.35 eV. Within 1.5 eV of the Fermi level it is lowest (0.017) at the lower end of that range."]}, "run_times": {"this_property": ["Our DFT code, r²SCAN+rVV10 single point with density of states, 2 runs (10 atoms, 8×8×8 k-mesh, 15×15×15 k-mesh for the density of states): 59 to 76 s each on 16 vCPUs (AMD EPYC).", "Of these, the runs added for the analysis of the shells (methods run: r²SCAN+rVV10) used 20 vCPU-minutes.", "Of these, the runs added for the analysis of the Fermi level (methods run: r²SCAN+rVV10) used 16 vCPU-minutes.", "A calculation may also rest on runs that weren't added for it."]}}